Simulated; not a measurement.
{"formula": "Mg3AuGa3", "space_group": "C2/m", "property": "optical response and colour of a metal", "method": {"name": "r²SCAN", "program": "dft", "known_error": "In our tests on 21 metals, its reflectance near 633 nm missed the measured one by 4 percentage points in the median, but by 19 to 28 in copper, TiN and AuAl₂, and in an earlier test by 38 in VN."}, "notes": ["The spectrum is that of independent particles, without local fields or spin–orbit coupling. The free electrons' damping isn't calculated, but taken as 0.1 eV. The transitions between bands are smeared by 0.1 eV, and their lifetimes, which would smooth peaks and dips, are left out.", "A reflectance is a flat surface's at normal incidence, and the colour is that of its mirror reflection in daylight. They and ε are means over polarisations. The film is free-standing and has that mean ε, and the sunlight is AM1.5G. The sphere is far smaller than the wavelength, and a value for a range is a mean over photon energy. The dip is the lowest clear local minimum from 390 to 750 nm, and its place is only rough.", "The lowest plasmon is taken as the first energy at which ε₁ rises through zero with an ε₂ under 2, or under 5 if that zero is sharp. The strongest peak of energy loss can lie far higher. Over 8 eV ε₁ often grazes zero, so the plasmon can be many eV wide, and another zero could have counted. Its energy hasn't been tested against measurement."], "structure": {"cell": {"a": 9.852, "b": 3.69, "c": 15.073, "beta": 105}, "sites": [["Mg", "4i", -0.0016, 0, 0.3594], ["Mg", "4i", 0.1195, 0, 0.9266], ["Mg", "4i", 0.2374, 0, 0.2244], ["Au", "4i", 0.2803, 0, 0.634], ["Ga", "4i", 0.3611, 0, 0.4761], ["Ga", "4i", 0.3951, 0, 0.9275], ["Ga", "4i", 0.4892, 0, 0.7845]], "relaxed_in": "r²SCAN", "starting_structure": "a calculated one from the Alexandria database"}, "values": {"unscreened_plasma_energy_of_free_electrons_eV": 5.47, "least_unscreened_plasma_energy_over_polarisations_eV": 4.06, "polarisation_of_plasmon_and_onset": "in the direction in which the crystal conducts best", "lowest_plasmon_eV": 12.82, "interband_onset_eV": null, "reflectance_percent": {"450 nm": 69, "550 nm": 65, "633 nm": 65, "650 nm": 65}, "permittivity_at_633_nm": {"ε1": -4.2, "ε2": 28}, "dip_in_reflectance": {"wavelength_nm": 560, "reflectance_percent": 64}, "interband_ε2": {"0.5 eV": 100, "0.75 eV": 53, "1 eV": 34, "1.25 eV": 24, "1.5 eV": 24, "2 eV": 28, "3 eV": 17, "5 eV": 3.4}, "plasmonic_quality_−ε1/ε2_at_633_nm": 0.15, "colour_CIELAB": {"L*": 85, "a*": 1, "b*": -3, "C*": 3}, "sunlight_absorbed_by_an_opaque_piece_percent": 30, "daylight_through_a_10_nm_film_percent": 15, "width_of_hyperbolic_range_eV": 0.0, "absorption_of_a_small_sphere_in_water_um2_per_um3": {"400 to 700 nm": 11, "700 to 1350 nm": 3.7}, "mean_interband_ε2_from_800_to_2500_nm": 41}, "ground_state": {"method": "r²SCAN", "program": "dft", "energy_above_hull_meV_per_atom": 19, "magnetic_order": "none"}, "notes_on_the_results": {"notes": ["The free electrons' plasma energy is 5.47 eV (7.2 along b, 4.7 nearly perpendicular to the ab plane and 4.1 at 6° from a). The plasmon is given for light polarised in the direction in which the crystal conducts best. With the transitions between bands, the lowest plasmon lies at 12.82 eV, where that polarisation's ε₁ rises through zero and ε₂, with the free electrons' part, is 0.56.", "For light polarised in the direction in which the crystal conducts best, the ε₂ of the transitions between bands is already over 1 at 0.3 eV, the lowest energy that is looked at, so no onset is given. A clear window, in which it stays under 1 just above the plasmon, is looked for only where the plasmon lies under 5 eV.", "At 633 nm, by axis, ε is −14 + 17i along b, −6.2 + 26i perpendicular to the ab plane and 7.8 + 41i along a. Depending on the polarisation, the reflectance runs from 61 to 71%, a contrast of 9 points by the unrounded values.", "The absorption of a small sphere of it in water has no strong, clear peak between 0.5 and 5 eV, but rises to 109 μm² per μm³ by 5 eV. The sphere's plasmon needs ε₁ near −3.5 and a small ε₂.", "From 1.12 eV to 2.07 eV, ε₁ is negative for one polarisation and positive for another. But to count as hyperbolic it has to be larger in size than ε₂ in both, and no such range is 0.05 eV wide. Within that stretch it comes nearest at 1.48 eV, where ε is −25 + 19i along b and 18 + 27i nearly perpendicular to the bc plane."]}, "run_times": {"this_property": ["r²SCAN single point with independent-particle optics (14 atoms, 225 k-points, 168 bands, k·p interpolation between the k-points): 79 s on 16 vCPUs (AMD EPYC)."]}}